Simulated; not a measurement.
{"formula": "Cu2CdGeSe4", "space_group": "I-42m", "property": "point defect", "of": {"defect": "Ge vacancy"}, "method": {"name": "r²SCAN supercell at one k-point, searched from several starting structures in PBEsol, corrected for its size, and set against HSE06's band edges", "program": "VASP 6.6.1, with our DFT code for the band edges and the permittivity, and pydefect 0.10.1 for the correction", "known_error": "This sort of defect wasn't checked systematically, but donors' levels deeper than 0.1 eV were 0.4 eV from measured ones on average, and anion vacancies' 0.6 eV; formation energies were 0.5 eV off for Schottky and Frenkel pairs, nearly all in halides, and a like calculation of neutral oxygen vacancies was 0.8 eV off."}, "notes": ["Charges from +2 to −4 were calculated, in a supercell of 48 atoms whose images lie 10.7 Å apart. There, at one mean-value k-point, away from Γ, VASP relaxed 36 defect structures with PBEsol, and then, with r²SCAN, the best at each charge that the defect held. A relaxation stops, often at its first step in the second functional, once it is predicted to gain under 4 meV more in the first or 8 meV in the second, and that gain is counted. One that runs out of steps may have up to 50 meV left. The size correction (after Kumagai and Oba) uses a static permittivity of 13.2 to 13.5 by axis, from our DFT code's perturbation theory with r²SCAN. That functional gives this crystal a direct gap of only 0.16 eV, so the permittivity is a rough one, from a coarse k-mesh that avoids the points of high symmetry.", "At a charge of −2 or above, the vacancy's holes can bond the anions around it in many ways. So further starting structures brought those anions together, or moved one towards the empty site. The most promising new structures, if any, were also relaxed in r²SCAN, and count where it finds them clearly lower. A still lower one isn't ruled out.", "The remaining notes are on the crystal's structure and ground state.", "r²SCAN puts Cu's and Ag's filled d levels too high, so such a compound's gap is typically 0.6 to 1.1 eV too narrow, and can close."], "caution": "Some of these results are doubtful; see the notes after them.", "values": {"host_band_gap_eV": 0.85, "stable_charges": null, "transition_levels": [{"charges": "-1/-2", "above_valence_band_eV": null, "below_conduction_band_eV": null}], "formation_energy_with_fermi_level_at_valence_band_top_eV": {"+2": 2.54, "-1": null, "-2": 4.04, "-3": 5.35}, "formation_energy_with_fermi_level_in_mid_gap_eV": 3.19, "growth_for_these_energies": {"favours_the_defect": "most", "chemical_potentials_from_elements_at_0_K_eV": {"Ge": 0.0}, "in_equilibrium_with": ["elemental Ge"]}, "unpaired_electrons": {"-2": 2}}, "structure": {"cell": {"a": 5.773, "c": 11.081}, "sites": [["Cu", "4d", 0, 0.5, 0.25], ["Cd", "2a", 0, 0, 0], ["Ge", "2b", 0, 0, 0.5], ["Se", "8i", 0.2307, 0.2307, 0.3648]], "relaxed_in": "r²SCAN", "starting_structure": "a calculated one from the Materials Project"}, "ground_state": {"method": "r²SCAN", "program": "our DFT code", "energy_above_hull_meV_per_atom": 3, "magnetic_order": "none"}, "notes_on_the_results": {"notes": ["Aligned by the mean electrostatic potential, HSE06's valence-band top lies 0.52 eV below r²SCAN's, and its conduction-band bottom 0.16 eV above r²SCAN's, whose gap is 0.16 eV with the supercell's settings. Unless it is said below, a deep level stays put while those edges move, so its depth changes by that edge's shift.", "The level (−1/−2) isn't given: a further hole may well be held like the one before it, but this method can't show how deeply. Whatever that state's energy, the charges 0 and −2 cross 0.24 eV above the valence-band top and 0.61 eV below the conduction-band bottom.", "At a charge of −2, with two unpaired electrons, its 4 nearest Se (at first 2.41 Å away) move about 0.1 Å inwards. At a charge of +2, one Se atom nearby moves 2.3 Å, into the empty site, and then has 3 Se at 2.46 to 2.54 Å.", "At a charge of 0 it or the atoms near it can rearrange, but the best such structure that was found misses being stable by 0.28 eV where it comes nearest: one Se atom nearby moves 1.8 Å towards the site, and then has 2 Se at 2.49 Å and 1 Cd at 2.81 Å.", "These energies put the crystal 3 meV per atom above its competing phases of other formulas, which is within the functional's error, so it is taken as level with them, which narrows the chemical potentials' range or fixes them.", "The following capture's numbers are only for information, and aren't settled, since the energy of one of its two charges isn't. At a charge of +2 the defect can capture an electron from the conduction-band bottom, which frees 0.43 eV. The atoms then move, by 4.2 amu^½ Å in mass-weighted distance, and give 0.24 eV to phonons, so the emission peaks at 0.18 eV. Of that relaxation, 0.05 eV is the correction for the cell's size, mostly for the ions' polarisation beyond it. The motion and its forces are only those within the cell. By the forces that set off that motion, the phonons' mean energy is 16 meV, and so the Huang–Rhys factor is 16. That makes the band 0.15 eV wide at half its height in the cold, and 0.27 eV at 300 K. The two states' parabolas cross 0.03 eV up, which is the classical barrier to capture without light. Any error in HSE06's gap passes into these energies. This capture is at the level (+2/+1), 0.42 eV above the valence-band top and 0.43 eV below the conduction-band bottom. That isn't among the levels above, since the state at a charge of +1 misses being stable by 0.04 eV where it comes nearest. In that state, with one unpaired electron and 64% of the atoms' spin on four Se, one Se atom nearby moves 2.5 Å, into the empty site, and then has 3 Se at 2.51 to 2.59 Å.", "These further numbers aren't settled. By r²SCAN's own states, at +2, +1, 0, −1, −2, −3 and −4, (−1/−2) lies 0.11 eV inside the valence band, and (+2/−2) lies 0.38 eV above the valence-band top. A carrier in a wide orbital is counted from its band edge there, and moves with it from r²SCAN to HSE06. The energy of so spread a hole depends on the cell. At its one k-point, the perfect crystal's highest filled level lies 0.11 eV below the valence-band top.", "With the Fermi level at the conduction-band bottom, Cu on Ge's site and a distant vacancy of Cu together cost 1.5 eV less, so there this vacancy may turn into such a pair. Whether a charge more positive than −1 is stable isn't known, since that turns on an energy that this method can't give.", "These numbers aren't settled, and are only for information. The charges that came out stable are +2 and −2. With the Fermi level at the valence-band top, the formation energy came out at 2.96 eV at a charge of +1, 3.57 eV at 0 and 3.84 eV or less at −1. A bound isn't a run's energy, but that of the next charge with a weakly bound carrier added. Counted from the valence-band top, the runs put the level (+2/−2) at 0.38 eV.", "With the Fermi level at the valence-band top, the formation energy is 7.01 eV at a charge of −4. By these runs that charge is never stable, and in a larger cell the defect may not keep it.", "The size correction reaches 1.9 eV, so the energy at a charge of −3 is less sure. Each charge's spin was chosen at a k-point that splits degenerate levels, and in PBEsol unless another came close there, so a higher one may be the true one. At a charge of +2 it has in effect become Se on Ge's site beside a vacancy of Se. No barrier to that change was calculated, so a plain vacancy may persist, with other levels. Only the nearest neighbours are listed, so longer bonds may be left out.", "The remaining notes are on the crystal's structure and ground state.", "An estimate puts this formula's other structure higher. It rests on a stored DFT result in our DFT code's r²SCAN+rVV10, shifted by a fit to the scale of our DFT code's r²SCAN. Only the shift depends on a structure that a learned potential relaxed."]}, "run_times": {"this_property": ["Our DFT code, r²SCAN single point (8 atoms, 75 k-points): 8 s on 4 vCPUs (AMD EPYC).", "Our DFT code, HSE06 single point with band energies, 2 runs (8 atoms, 75 k-points): 41 s (bands at 1 k-point) and 57 s (bands at 3 k-points) on 16 vCPUs (AMD EPYC).", "Our DFT code, HSE06 single point (8 atoms, 75 k-points): 34 s on 16 vCPUs (AMD EPYC).", "Our DFT code, r²SCAN single point with band energies (8 atoms, 5×5×5 k-mesh, bands at 4 k-points): 15 s on 4 vCPUs (AMD EPYC).", "Our DFT code, r²SCAN DFPT permittivity and Born charges with their ground state (8 atoms, 75 k-points): 18 min on 4 vCPUs (AMD EPYC).", "Our DFT code, r²SCAN DFPT Γ-point phonons with their ground state (8 atoms, 75 k-points): 13 min on 16 vCPUs (AMD EPYC).", "pydefect, finite-size charge corrections, 34 runs: 2 to 4 s each on 4 vCPUs, summing to 77 s.", "Its runs, timed or not, include those on the perfect crystal, and any on an element, but not those behind its hull of competing phases."]}}